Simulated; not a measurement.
{"formula": "C2H6N4S", "space_group": "P-1", "property": "spin–orbit splittings at the band edges", "method": {"name": "r²SCAN with spin–orbit coupling", "program": "dft", "known_error": "In our tests on 11 semiconductors with no atom heavier than tellurium, r²SCAN's split-off energies were typically 5% under the measured ones (in Carrier and Wei, arXiv:cond-mat/0403409), while its gaps are usually too narrow, and its spin splittings have had only one test against measurement (Sakano et al., arXiv:1205.3005)."}, "notes": ["The bands, and so the gap, were made self-consistent with spin–orbit coupling, with no atom moved.", "The crystal has an inversion, which with time reversal keeps every level twofold, so no band's spins are split.", "Coordinates of k are in the reciprocal axes of the conventional cell.", "The remaining notes are on the crystal's structure and ground state.", "In a crystal of molecules, the gap in r²SCAN+rVV10 was typically 35 to 45% narrower than by G₀W₀ in our tests."], "caution": "The crystal's structure or ground state is in some doubt; see the notes after the results.", "values": {"r²SCAN_gap_without_the_coupling_eV": 4.79, "r²SCAN_gap_with_the_coupling_eV": 4.78, "valence_top_at": "zone-boundary point k = (0.5, 0, 0)", "conduction_bottom_at": "near k = (−0.21, 0.12, 0.08)", "valence_spin_splitting_meV": 0, "valence_spin_splitting_coefficient_α_eV_Å": 0, "conduction_spin_splitting_meV": 0, "conduction_spin_splitting_coefficient_α_eV_Å": 0}, "structure": {"cell": {"a": 6.637, "b": 6.971, "c": 12.408, "alpha": 91.53, "beta": 104.4, "gamma": 103.35}, "sites": [["C", "2i", 0.0273, 0.4893, 0.3184], ["C", "2i", 0.0452, 0.011, 0.1838], ["C", "2i", 0.2481, 0.0715, 0.5567], ["C", "2i", 0.2899, 0.6003, 0.0334], ["H", "2i", 0.2114, 0.8974, 0.6825], ["H", "2i", 0.2033, 0.4135, 0.8925], ["H", "2i", 0.2022, 0.2213, 0.6873], ["H", "2i", 0.2435, 0.7798, 0.5637], ["H", "2i", 0.2416, 0.3008, 0.0179], ["H", "2i", 0.2367, 0.3591, 0.5738], ["H", "2i", 0.2431, 0.7454, 0.894], ["H", "2i", 0.2863, 0.9559, 0.4131], ["H", "2i", 0.2793, 0.2041, 0.4151], ["H", "2i", 0.3083, 0.8926, 0.0198], ["H", "2i", 0.3318, 0.4935, 0.1867], ["H", "2i", 0.3725, 0.7497, 0.1868], ["N", "2i", 0.1324, 0.0571, 0.8127], ["N", "2i", 0.1411, 0.5646, 0.7465], ["N", "2i", 0.2371, 0.9038, 0.6055], ["N", "2i", 0.226, 0.2301, 0.6097], ["N", "2i", 0.2328, 0.4233, 0.9768], ["N", "2i", 0.2985, 0.7623, 0.9784], ["N", "2i", 0.2841, 0.0806, 0.4557], ["N", "2i", 0.342, 0.616, 0.1445], ["S", "2i", 0.2633, 0.5655, 0.4078], ["S", "2i", 0.2946, 0.107, 0.1825]], "relaxed_in": "r²SCAN+rVV10", "starting_structure": "a measured one from the Crystallography Open Database"}, "ground_state": {"method": "r²SCAN+rVV10", "program": "dft", "energy_above_hull_meV_per_atom": 41, "magnetic_order": "none"}, "notes_on_the_results": {"notes": ["Without the coupling, neither edge is a threefold level that lies clear of the other bands, so no split-off energy is given.", "The remaining notes are on the crystal's structure and ground state.", "Another structure of this formula, a measured one (COD 2016488) in space group C2/c, made of separate C₂H₆N₄S molecules, lies 6 meV per atom below the crystal."]}, "run_times": {"this_property": ["r²SCAN single point, 2 runs (52 atoms): 8 s (24 k-points) and 17 s (80 k-points) on 16 vCPUs (AMD EPYC).", "r²SCAN single point with band energies, 2 runs (52 atoms, 24 k-points): 10 s (bands at 30 k-points) and 18 s (bands at 104 k-points) on 16 vCPUs (AMD EPYC).", "r²SCAN+SOC single point with band energies (52 atoms, 24 k-points, with a search for the band edges over many further k-points): 22 s on 16 vCPUs (AMD EPYC).", "Together these used 20 vCPU-minutes."]}}